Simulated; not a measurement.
{"formula": "TeO2", "space_group": "P4_12_12", "property": "relaxed structure and ground state", "method": {"name": "vdW-DF3-opt2", "program": "VASP 6.6.1", "in_general": "The crystal is relaxed with density functional theory in VASP, a plane-wave PAW code, using vdW-DF3-opt2, a nonlocal van der Waals functional, with spin. DFT starts from a learned potential's guess (PET-MAD or PET-OMat) where that lies near the starting structure, and from the starting structure too where the guess goes far. A few collinear magnetic orders are tried wherever a moment survives, and the relaxation keeps the starting symmetry unless such an order lowers it. All this is at 0 K, for perfectly ordered crystals, without zero-point energy, spin–orbit coupling or a Hubbard U. VASP gives the energies, forces and stresses, and our own optimiser moves the atoms and the cell, with the stress corrected for the finite cutoff."}, "structure": {"cell": {"a": 4.833, "c": 7.507}, "sites": [["Te", "4a", 0.0176, 0.0176, 0], ["O", "8b", 0.1392, 0.2505, 0.1927]], "relaxed_in": "vdW-DF3-opt2", "starting_structure": "a measured one from the Crystallography Open Database", "before_relaxation": {"space_group": "P4_12_12", "cell": {"a": 4.808, "c": 7.612}, "sites": [["Te", "4a", 0.0268, 0.0268, 0], ["O", "8b", 0.1386, 0.2576, 0.1862]]}}, "values": {"volume_Å3_per_atom": 14.61, "density_g_per_cm3": 6.05, "formation_energy_eV_per_atom": -1.145, "band_gap_eV": 2.86, "least_direct_gap_eV": 2.97, "magnetic_order": "none"}, "measured": ["Measured at an unlisted temperature: a = 4.808 Å and c = 7.612 Å (Journal of Physics C 21, 4611, 1988; COD 1530871). The relaxed volume is 0.3% smaller. In the measured cell, the relaxed fractional coordinates put every atom within 0.07 Å of its measured place."], "notes_on_the_results": {"notes": ["Relaxed TeO₂: space group P4_12_12, 12 atoms in the primitive cell, 14.61 Å³ per atom, 6.05 g/cm³", "Neighbours: Te has 4 O (2 at 1.92 and 2 at 2.15 Å). O has 2 Te at 1.92 and 2.15 Å (138° apart).", "Formation energy: −1.145 eV per atom, from trigonal Te (space group P3_121) and O₂ molecules.", "Magnetism: no moments survive from a start with parallel spins.", "Band gap (vdW-DF3-opt2): 2.86 eV, indirect, from a point near k = (0.37, 0.02, 0.22) to a point near k = (0.26, 0.26, 0). The least direct gap is 2.97 eV, at a point near k = (0.3, 0.22, 0). Here k is in the reciprocal axes of the conventional cell."]}, "run_times": {"this_calculation": ["VASP, vdW-DF3-opt2 single point, 2 runs (12 atoms): 49 s (36 k-points, spin-polarised, light settings) and 59 s (108 k-points) on 16 vCPUs.", "The learned potential PET-OMat, finite-difference Hessian to precondition DFT's relaxation (12 atoms): 8 s on 4 vCPUs (AMD EPYC).", "VASP, vdW-DF3-opt2 relaxation (12 atoms, 36 k-points, 5 steps): 80 s on 16 vCPUs (AMD EPYC).", "VASP, vdW-DF3-opt2 single point with band energies (12 atoms, 75 k-points, bands at 117 k-points): 49 s on 16 vCPUs (AMD EPYC).", "Together these used 64 vCPU-minutes."]}}